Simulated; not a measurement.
{"formula": "La2Ge", "space_group": "Pnma", "property": "a calculation that gave no result", "of": {"calculation": "magnetocrystalline anisotropy", "settings": {"functional": "r2SCAN", "self-consistent": false}}, "method": {"name": "magnetocrystalline anisotropy, for the crystal as relaxed in r²SCAN", "program": "dft"}, "notes": ["The remaining notes are on the crystal's structure and ground state.", "r²SCAN can give a metal moments that are too large, or that the real one lacks, and can choose the wrong order."], "caution": "The crystal's structure or ground state is in some doubt; see the notes after the results.", "structure": {"cell": {"a": 8.279, "b": 4.219, "c": 10.836}, "sites": [["La", "4c", 0.0513, 0.25, 0.1871], ["La", "4c", 0.3172, 0.25, 0.9601], ["Ge", "4c", 0.1555, 0.25, 0.6767]], "relaxed_in": "r²SCAN", "starting_structure": "a calculated one from the Alexandria database"}, "ground_state": {"method": "r²SCAN", "program": "dft", "energy_above_hull_meV_per_atom": 34, "magnetic_order": "ferromagnetic", "kind_of_order_is_decided_in_this_method": false}, "notes_on_the_results": {"notes": ["The anisotropy is not settled, since the spins' response to spin–orbit coupling could not be solved.", "The remaining notes are on the crystal's structure and ground state.", "The magnetic order is undecided, since a rougher run with opposed spins, which are slight within the atomic spheres, ended near or below parallel spins and wasn't followed up."]}, "run_times": {"this_calculation": ["r²SCAN single point with force-theorem magnetic anisotropy, stopped by an error, 2 runs (12 atoms, 162 k-points, spin-polarised): 3.0 to 5.3 min each on 16 vCPUs (Intel Xeon)."]}}